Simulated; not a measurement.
{"formula": "BaSb2O6", "space_group": "P-31m", "property": "self-trapping of a carrier as a small polaron", "of": {"carrier": "electron"}, "method": {"name": "r²SCAN supercell at one k-point, searched from several distortions in PBEsol, with the carrier's self-interaction avoided by taking its energy from an orbital of the distorted, neutral cell and its forces from a run with a twentieth of it, and corrected for the cell's size", "program": "VASP 6.6.1, with our DFT code for the permittivities, and pydefect 0.10.1 for the correction", "known_error": "In 34 cases in oxides and halides, of which only three were free holes, it agreed with measurement on whether a carrier traps itself."}, "notes": ["A starting distortion around a single atom was calculated for Sb, and for no other element.", "The values leave out spin–orbit coupling.", "The remaining notes are on the crystal's structure and ground state.", "The gap in r²SCAN is typically 20 to 30% too narrow, by our tests."], "caution": "The crystal's structure or ground state is in some doubt; see the notes after the results.", "values": {"trapping_energy_eV": 0.0}, "structure": {"cell": {"a": 5.323, "c": 5.808}, "sites": [["Ba", "1a", 0, 0, 0], ["Sb", "2d", "1/3", "2/3", 0.5], ["O", "6k", 0.3851, 0, 0.6928]], "relaxed_in": "r²SCAN", "starting_structure": "a measured one from the Crystallography Open Database"}, "ground_state": {"method": "r²SCAN", "program": "our DFT code", "energy_above_hull_meV_per_atom": 0, "magnetic_order": "none"}, "notes_on_the_results": {"notes": ["The supercell has 72 atoms, and its images lie 10.6 Å apart. In that cell, at one mean-value k-point, away from Γ, VASP relaxed two starting distortions with PBEsol, and then with r²SCAN the lowest that stayed localised. In r²SCAN, at that k-point, the undistorted cell's lowest empty orbital is 58% on O and 38% on Sb, counting only what lies within spheres about the atoms, which would miss much of it if it is s-like. The electron's level is the energy of the lowest empty orbital of the distorted, neutral cell.", "A localised electron is only metastable, and costs 0.16 eV more than a free one at the conduction-band bottom. So the trapping energy is given as 0. Its level lies 0.86 eV below that edge, and the distortion costs 1.02 eV.", "27% of its orbital is on one Sb, with 48% in all on six O nearby. The Sb's 6 bonds to O, of 2.00 Å, lengthen by 0.09 Å.", "These energies already include pydefect's correction for the cell's small size, mostly for the ions' polarisation beyond it. It lowers the electron's energy by 0.38 eV and deepens its level by 0.76 eV, but those parts depend on the supercell, and only the totals belong to the crystal. The correction uses a high-frequency permittivity of 2.9 to 3.4 by axis, and a static permittivity of 7.7 to 10.1 by axis.", "The remaining notes are on the crystal's structure and ground state.", "Learned potentials relaxed some other structures of this formula and put them higher, and DFT didn't calculate them, so one may still be lower."]}, "run_times": {"this_property": ["Our DFT code, r²SCAN single point (9 atoms, 81 k-points): 6 s on 4 vCPUs (AMD EPYC).", "Our DFT code, r²SCAN DFPT Γ-point phonons, permittivity and Born charges with their ground state (9 atoms, 81 k-points, further k-points of its own for the field's response): 18 s on 16 vCPUs (AMD EPYC).", "pydefect, finite-size charge corrections, 3 runs: 3 to 6 s each on 4 vCPUs (AMD EPYC), summing to 14 s."]}}